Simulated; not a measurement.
{"formula": "SrAu2Al5", "space_group": "Immm", "property": "optical response and colour of a metal", "method": {"name": "r²SCAN", "program": "dft", "known_error": "In our tests on 21 metals, its reflectance near 633 nm missed the measured one by 4 percentage points in the median, but by 19 to 28 in copper, TiN and AuAl₂, and in an earlier test by 38 in VN."}, "notes": ["The spectrum is that of independent particles, without local fields or spin–orbit coupling. The free electrons' damping isn't calculated, but taken as 0.1 eV. The transitions between bands are smeared by 0.1 eV, and their lifetimes, which would smooth peaks and dips, are left out.", "A reflectance is a flat surface's at normal incidence, and the colour is that of its mirror reflection in daylight. They and ε are means over polarisations. The film is free-standing and has that mean ε, and the sunlight is AM1.5G. The sphere is far smaller than the wavelength, and a value for a range is a mean over photon energy.", "r²SCAN puts the filled d bands of Au too high, so any transitions from them begin too low, in a true metal by some tenths of an eV.", "The lowest plasmon is taken as the first energy at which ε₁ rises through zero with an ε₂ under 2, or under 5 if that zero is sharp. The strongest peak of energy loss can lie far higher. Over 8 eV ε₁ often grazes zero, so the plasmon can be many eV wide, and another zero could have counted. Its energy hasn't been tested against measurement."], "structure": {"cell": {"a": 4.172, "b": 7.441, "c": 10.063}, "sites": [["Sr", "2a", 0, 0, 0], ["Au", "4j", 0.5, 0, 0.2532], ["Al", "2d", 0.5, 0, 0.5], ["Al", "8l", 0, 0.1864, 0.3544]], "relaxed_in": "r²SCAN", "starting_structure": "a calculated one from the Open Quantum Materials Database"}, "values": {"unscreened_plasma_energy_of_free_electrons_eV": 4.93, "least_unscreened_plasma_energy_over_polarisations_eV": 4.36, "polarisation_of_plasmon_and_onset": "along a", "lowest_plasmon_eV": 14.27, "interband_onset_eV": null, "reflectance_percent": {"450 nm": 64, "550 nm": 59, "633 nm": 55, "650 nm": 55}, "permittivity_at_633_nm": {"ε1": 5.9, "ε2": 26}, "interband_ε2": {"0.5 eV": 23, "0.75 eV": 19, "1 eV": 19, "1.25 eV": 20, "1.5 eV": 27, "2 eV": 26, "3 eV": 19, "5 eV": 4.0}, "colour_CIELAB": {"L*": 81, "a*": -2, "b*": -5, "C*": 5}, "sunlight_absorbed_by_an_opaque_piece_percent": 41, "daylight_through_a_10_nm_film_percent": 14, "width_of_hyperbolic_range_eV": 0.0, "absorption_of_a_small_sphere_in_water_um2_per_um3": {"400 to 700 nm": 9.6, "700 to 1350 nm": 4.9}, "mean_interband_ε2_from_800_to_2500_nm": 21}, "ground_state": {"method": "r²SCAN", "program": "dft", "energy_above_hull_meV_per_atom": 14, "magnetic_order": "none"}, "notes_on_the_results": {"notes": ["The free electrons' plasma energy is 4.93 eV (5.7 along a, 4.4 along b and 4.6 along c). The plasmon is given for light polarised along a, where the crystal conducts best. That polarisation's ε₁ first rises through zero at 1.56 eV, but with an ε₂ of 21 that is too damped to count as a plasmon. The lowest zero that is sharp, or has little loss, is the plasmon at 14.27 eV.", "Up to 8 eV, the mean ε₂ of the transitions between bands has a local peak of 31 at 2.3 eV. For light polarised along a, the ε₂ of the transitions between bands is already over 1 at 0.3 eV, the lowest energy that is looked at, so no onset is given. A clear window, in which it stays under 1 just above the plasmon, is looked for only where the plasmon lies under 5 eV.", "At 633 nm, depending on the polarisation, it reflects 52% along a, 57% along b and 56% along c, a contrast of 5 points.", "The absorption of a small sphere of it in water has no strong, clear peak between 0.5 and 5 eV, but rises to 99 μm² per μm³ by 5 eV. The sphere's plasmon needs ε₁ near −3.5 and a small ε₂.", "From 0.90 eV to 1.55 eV, ε₁ is negative for one polarisation and positive for another, and that is the widest of several such stretches. But to count as hyperbolic it has to be larger in size than ε₂ in both, and no such range is 0.05 eV wide. Within that stretch it comes nearest at 1.03 eV, where ε is −8.3 + 25i along a, 2.7 + 16i along b and 7.4 + 22i along c."]}, "run_times": {"this_property": ["r²SCAN single point with independent-particle optics (8 atoms, 432 k-points, 51 empty bands): 13 min on 4 vCPUs (AMD EPYC)."]}}